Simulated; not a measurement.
{"formula": "LiMgBi", "space_group": "F-43m", "property": "second-order optical susceptibility", "method": {"name": "r²SCAN perturbation theory to third order, for the electrons at low frequency with the ions held, on the structure from r²SCAN+rVV10", "program": "The DFT code, with our own scripts for the figures over directions", "known_error": "In our tests on CdTe, ZnGeP₂, GaAs and ZnO, whose gaps in r²SCAN are under 1.5 eV, the largest entries were 1.2, 1.2, 1.35 and 3.2 times those measured with infrared light (ZnO's by Zu et al., arXiv:2304.14532), and a smaller entry was far rougher."}, "notes": ["The response has local fields but no excitons, and keeps r²SCAN's own gap, which is about 1.1 eV on its k-mesh, though a mesh can miss the band edges.", "d is half of χ⁽²⁾, in Voigt's notation with x, y and z along a, b and c. Symmetry, and Kleinman's at low frequency, gives the entries that aren't listed, and all change sign in the inverted crystal.", "A powder's d is Kurtz and Perry's root mean square over orientations, which ignores phase matching. The largest d is a size, without its sign.", "A direction in square brackets is a lattice vector's.", "If spin–orbit coupling, which this response leaves out, makes the real gap narrower than r²SCAN's is without it, the electrons' response is probably larger, and if it closes or inverts the gap these values don't hold.", "The tests that give the known error had no compound of Bi.", "The remaining notes are on the crystal's structure and ground state.", "The ground state's two gaps alone don't show whether spin–orbit coupling has inverted the bands.", "Without spin–orbit coupling, the gap in r²SCAN+rVV10 of a compound of Pb, Bi or Po can be far wider than the real one, as it is in PbTe and Bi₂Te₃.", "With spin–orbit coupling a gap in r²SCAN+rVV10 is usually too narrow, unless the bands are inverted, so it needn't be nearer the real one than the gap without."], "values": {"powder_d_pm_per_V": 65.7, "largest_d_with_pump_and_harmonic_polarised_alike_pm_per_V": 89.7, "light_polarised_for_that_d": "along [111]", "d_pm_per_V": {"d14": -77.7}, "refractive_index": 3.123, "miller_ratio_pm_per_V": 0.098}, "structure": {"cell": {"a": 6.751}, "sites": [["Li", "4a", 0, 0, 0], ["Mg", "4b", 0.5, 0.5, 0.5], ["Bi", "4c", 0.25, 0.25, 0.25]], "relaxed_in": "r²SCAN+rVV10", "starting_structure": "a calculated one from the Materials Project"}, "ground_state": {"method": "r²SCAN+rVV10", "program": "dft", "energy_above_hull_meV_per_atom": 0, "magnetic_order": "none"}, "notes_on_the_results": {"notes": ["Miller's ratio is the powder's d over the cube of the mean linear susceptibility. The run bounds its own numerical error at 0.07 pm/V in an entry of d."]}, "run_times": {"this_property": ["r²SCAN DFPT Raman tensors and χ⁽²⁾ with their ground state (3 atoms, 5×5×5 k-mesh, 13×13×13 k-mesh for the density and further k-points of its own for the field's response): 38 s on 16 vCPUs (AMD EPYC)."]}}